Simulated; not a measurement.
{"formula": "Sr7Zr(BO3)6", "space_group": "R-3", "property": "point defect", "of": {"defect": "Zr on Sr's site", "site": ["Sr", "3a", 0, 0, 0]}, "method": {"name": "DD-RSH-CAM supercell at one k-point, with the atoms held where r²SCAN left them after a search in PBEsol, and corrected for its size", "program": "VASP 6.6.1, with our DFT code for the band gap and the permittivities, and pydefect 0.10.1 for the correction"}, "notes": ["VASP then ran DD-RSH-CAM on four of the defect's structures and on the perfect cell, with the atoms held. Those are the states that were stable in r²SCAN or might become so, with any other spin that lay lowest in PBEsol but that neither of the two could hold, and the hybrid hasn't tested any other charge. The valence-band top is the perfect cell's highest level, moved by r²SCAN's step from its k-point to the true top, and the gap of 8.1 eV is DD-RSH-CAM's by our DFT code. DD-RSH-CAM's share of exact exchange falls from 100% at short range to 33% at long range, which is the inverse of the crystal's electronic permittivity, and is half way between at 0.3 Å. Where a band edge is made of d levels whose shell isn't full, DD-RSH-CAM's gap can be far too wide: by 1 to 3 eV in the monoxides from MnO to NiO (Liu et al., 2020, J. Phys.: Condens. Matter 32, 015502). In our tests it is 0.7 eV too wide in TiO₂, whose shell is empty, and in LiCoO₂, whose cobalt has no moment, it is 6.5 eV where HSE06 gives 4.2.", "Only the nearest neighbours are listed, so longer bonds may be left out.", "The remaining notes are on the crystal's structure and ground state.", "The gap in r²SCAN is typically 20 to 30% too narrow, by our tests."], "caution": "Some of these results are doubtful; see the notes after them.", "structure": {"cell": {"a": 12.511, "c": 9.448}, "sites": [["Sr", "3a", 0, 0, 0], ["Sr", "18f", 0.0415, 0.4618, 0.3177], ["Zr", "3b", 0, 0, 0.5], ["B", "18f", 0.055, 0.1997, 0.2426], ["O", "18f", 0.0093, 0.7441, 0.7973], ["O", "18f", 0.0423, 0.1575, 0.3837], ["O", "18f", 0.0501, 0.8678, 0.1564]], "relaxed_in": "r²SCAN", "starting_structure": "a calculated one from the Materials Cloud three-dimensional crystals database, as copied in the data set Massive Atomic Diversity"}, "values": {"host_band_gap_eV": 8.07, "stable_charges": [2, 1, 0], "further_charges_may_be_stable": true, "transition_levels": [{"charges": "+2/+1", "above_valence_band_eV": 6.38, "below_conduction_band_eV": 1.69}, {"charges": "+1/0", "above_valence_band_eV": 7.0, "below_conduction_band_eV": 1.07}]}, "ground_state": {"method": "r²SCAN", "program": "our DFT code", "energy_above_hull_meV_per_atom": 0, "magnetic_order": "none"}, "notes_on_the_results": {"notes": ["Charges from +2 to 0 were calculated, in a supercell of 64 atoms whose images lie 9.6 Å apart. There, at one mean-value k-point, away from Γ, VASP relaxed ten defect structures with PBEsol, and then, with r²SCAN, the best at each charge that the defect held. A relaxation stops, often at its first step in the second functional, once it is predicted to gain under 4 meV more in the first or 8 meV in the second, and that gain is counted. One that runs out of steps may have up to 50 meV left. The size correction (after Kumagai and Oba) uses a static permittivity of 10.5 to 11.0 by axis. Of two sites it is on the one that is lowest at a charge of +2, by 1.11 eV in PBEsol. Its other charges were started only there, and on another site its levels may differ.", "As the Fermi level rises through the gap, the defect's charge goes from +2 to +1, then 0. (+2/+1) lies 6.38 eV above the valence-band top and 1.69 eV below the conduction-band bottom. (+1/0) lies 7.00 eV above the valence-band top and 1.07 eV below the conduction-band bottom. No negative state was found to be stable in the gap.", "Counting from the valence-band top, the study from r²SCAN's energies, in HSE06's gap of 5.9 eV, has (+2/+1) at 4.17 eV; (+1/0) unsettled at 5.75 eV. That puts (+2/+1) 1.70 eV below HSE06's conduction-band bottom. That study's energy at a charge of +1 isn't plain r²SCAN's, whose self-interaction tends to spread a carrier. The trapped electron's energy is taken from its orbital, as calculated in the same structure without that carrier. Not all of that study's levels are settled.", "At a charge of +2, it has 6 O at 2.12 Å, where Sr had 6 O at 2.52 Å. At a charge of +1, with one unpaired electron and 93% of the atoms' spin on one Zr, it has 6 O at 2.16 to 2.29 Å, where Sr had 6 O at 2.52 Å. At a charge of 0, it has 6 O at 2.09 to 2.32 Å, where Sr had 6 O at 2.52 Å, and lies 0.4 Å off the site.", "With self-interaction taken out, the study in r²SCAN traps an electron 1.70 eV from the conduction-band bottom, at a charge of +1. Methods can differ by half an eV or more on such a carrier, even on one structure.", "Where Zr has a partly filled d or f shell, its levels are less sure, since its structures and spins come from semilocal functionals, and a hybrid too can misplace such a shell. No run was made at a negative charge, since the search stops where PBEsol shows no level of the defect's own for more electrons, so such a state isn't ruled out."], "on_the_method": {"known_error": "This sort of defect wasn't checked systematically, but donors' levels deeper than 0.1 eV were 0.4 eV from measured ones on average, and anion vacancies' 0.2 eV."}}, "run_times": {"this_property": ["Our DFT code, r²SCAN DFPT permittivity and Born charges with their ground state (32 atoms, 3×3×3 k-mesh, further k-points of its own for the field's response): 18 s on 16 vCPUs (AMD EPYC).", "Our DFT code, RPA@r²SCAN dielectric matrix at one q-point with its ground state (32 atoms, 1 k-point, 1,781 empty bands, 150 eV screening cutoff): 39 s on 16 vCPUs (AMD EPYC).", "Our DFT code, DD-RSH-CAM single point (32 atoms, 3×3×3 k-mesh): 1.7 min on 16 vCPUs (AMD EPYC).", "Our DFT code, DD-RSH-CAM's screened stand-in single point with band energies (32 atoms, 3×3×3 k-mesh, bands at 1 k-point): 1.8 min on 16 vCPUs (AMD EPYC).", "Our DFT code, r²SCAN single point (32 atoms, 3×3×3 k-mesh): 14 s on 4 vCPUs (AMD EPYC).", "Our DFT code, HSE06 single point with band energies (32 atoms, 3×3×3 k-mesh, bands at 1 k-point): 97 s on 16 vCPUs (AMD EPYC).", "Our DFT code, r²SCAN single point with band energies (32 atoms, 54 k-points, bands at 4 k-points): 9 s on 16 vCPUs (AMD EPYC).", "Our DFT code, r²SCAN DFPT Γ-point phonons, permittivity and Born charges with their ground state (32 atoms, 3×3×3 k-mesh, further k-points of its own for the field's response): 60 s on 16 vCPUs (AMD EPYC).", "pydefect, finite-size charge corrections, 17 runs: 2 to 3 s each on 4 vCPUs, summing to 36 s.", "Its runs, timed or not, include those on the perfect crystal, and the semilocal search for the defect's structures."]}}